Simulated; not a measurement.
{"fragment": "Al(N(CH3)2)I", "formula": "AlC2H6NI", "face": "η₂-CuAl(001)", "about": "Part of a network of reactions for the thermal atomic layer deposition of CuAl on itself. The slab was cut from the crystal at rev-vdW-DF2's lattice (a = 12.064, b = 4.085, c = 6.914 Å), and is 11.3 Å thick, with its lowest 70% of atoms held and Al and Cu outermost. That cell is monoclinic, with β = 124.9°. In rev-vdW-DF2 it had the lowest surface energy of 43 endings of 6 low-index faces that aren't polar, each in its smallest cell, at chemical potentials midway between those of the film's equilibria with its two neighbouring solids. In rev-vdW-DF2's tests of this slab with Cl, CO and an adatom, a finer k-mesh than the energies' moved an energy of adsorption by up to 0.02 eV (1.6%), a wider cell (where the site was the same) by 0.01 eV (1.1%), and more held layers by 0.05 eV (3.6%), where the percentages are of those energies' mean size. The film is taken to be this form of the crystal, though it may grow in another, or be amorphous.", "method": "Plane-wave PAW DFT. rev-vdW-DF2 made the structures and vibrations, from starts that learned potentials proposed, and r²SCAN+rVV10, optB88-vdW and RPBE are single points on those structures. optB88-vdW is close kin to rev-vdW-DF2, so their agreement shows little, and RPBE has no dispersion, so it binds large fragments too weakly. A star marks what is adsorbed. Each fragment is alone in its cell on a clean face, where a film that grows is crowded and rough. Energies are electronic, with no zero-point energy unless they say so. The slab is Al60Cu55, with its lowest 80 atoms held, in a cell of 1.23 nm² by 30 Å, with a dipole correction. Its k-mesh is 2×2 shifted for structures and 3×3 shifted for energies, which are extrapolated from a Gaussian smearing of 0.2 eV. Each energy had a search for lower electronic states. rev-vdW-DF2's also tested for a magnet, and the other methods have spin only where it found one. Free molecules and solids were relaxed in rev-vdW-DF2 too, in cells and meshes of their own, and each method has one cutoff for them and the slab. Atoms count as bonded within 1.22 times the sum of their covalent radii plus 0.1 Å, and hollows of different stacking aren't told apart. Wavenumbers are with the slab held still, so by the reduced mass the stretch of a bond to one of its atoms is too low, by up to about half where that atom is much the lighter.", "search": "The learned potential PET-MAD relaxed 112 starts, which were made by docking it at random sites. It then tried 96 changes to the lowest. Another learned potential relaxed 144 more starts. DFT relaxed 3 of the proposed structures.", "known_errors": ["Against 9 binding energies of H, O and small molecules on Ru, Rh and Ir, derived from measurements, the mean absolute error was 0.33 eV (29% of the mean size) in rev-vdW-DF2, 0.49 (43%) in r²SCAN+rVV10, 0.33 (29%) in optB88-vdW and 0.29 (25%) in RPBE. In rev-vdW-DF2, all of them were too strong. RPBE's error is mostly that of NH₃ and two alkanes, which it binds too weakly or not at all. In rev-vdW-DF2, 7 differences between them of over 0.2 eV (0.61 on average) were 25% off, and 100% had the right sign. So rev-vdW-DF2 missed our pass mark (0.2 eV and 25%, with differences under 50% off and 85% right in sign). Trends between faces are barely tested. No measured case had a halogen, a precursor or a large ligand, or was on Mo or a compound.", "In all 26 whole reactions that were checked against tabulated enthalpies (of metal halides, carbonyls and RuO₄), all four methods put the way from the gaseous precursor to the film too far uphill, by a mean 1.6 to 1.9 eV a molecule (47% to 57% of the mean size). Their spread doesn't show this error, and how it's shared among the steps is unknown.", "A random 75 early fragments were searched again, about three times as hard and from another seed. In rev-vdW-DF2 that found a state over 0.1 eV lower (3% of a mean formation energy) in 6 of them, by at most 0.8 eV. The larger ones among them had had about 50 to 65 starts on PET-MAD, where later ones have 112."], "first_starts_that_became_something_else_on_PET-MAD": {"Al(N(CH3)2)* + I*": 4}, "formation_energy_eV": {"reaction": "Al(solid) + 2 CH4(g) + NH3(g) + HI(g) → Al(N(CH3)2)I* + 3 H2(g)", "rev-vdW-DF2": -1.39, "r²SCAN+rVV10": -1.26, "optB88-vdW": -1.69, "RPBE": 0.06, "range": "1.75 eV, 159% of their mean size (0.43 eV without RPBE)", "signs": "differ, but only by RPBE's"}, "in_rev-vdW-DF2": {"bonded": "Al to 3 Al and 2 Cu; N to 1 Al", "bonds_to_the_slab_Å": {"Al1–Cu(s)": [2.57, 2.95], "Al1–Al(s)": [2.66, 2.66, 3.08], "N6–Al(s)": [2.0]}, "own_bonds_Å": {"Al1–N6": 1.97, "C2–N6": 1.49, "N6–C7": 1.49, "Al1–I11": 2.56}, "bader_charge_e": -0.11, "bader_charges_e": {"Al1": 1.5, "C2": 0.28, "N6": -1.51, "C7": 0.28, "I11": -0.72}, "work_function_eV": {"clean": 4.09, "with_it": 4.4}, "d_band_centre_of_the_bonded_atoms_when_clean_eV": -3.59, "largest_move_of_a_slab_atom_Å": 0.4, "poses_and_their_eV_above_it_on_the_structures_mesh": [["Al to 3 Al and 2 Cu; N to 1 Al", 0.0], ["Al to 3 Al and 2 Cu; N to 1 Al; I to 1 Al", 0.05], ["Al to 2 Al and 1 Cu; N to 1 Al", 0.52]], "structure_Å": "Al1 0.00 0.00 1.71; C2 0.16 2.64 2.82; H3 -0.07 2.23 3.81; H4 -0.78 2.84 2.29; H5 0.71 3.59 2.94; N6 0.99 1.67 2.05; C7 2.23 1.42 2.82; H8 2.80 2.36 2.94; H9 2.87 0.69 2.29; H10 1.99 1.02 3.81; I11 -0.59 -1.01 3.99; Cu(s) 0.18 0.31 -1.22; Al(s) 1.36 2.30 0.19; Cu(s) -0.94 -1.60 -0.06; Al(s) 1.60 -1.42 0.14; Al(s) -2.02 0.72 0.14"}, "run_times": ["a search for a fragment's poses with the learned potential PET-MAD (126 atoms): 876 s on 16 vCPUs (AMD EPYC).", "relaxations with a learned potential, and not DFT (126 atoms): 37 s on one shared H100.", "rev-vdW-DF2 relaxation of a slab, 4 runs (115 to 126 atoms): 109 to 178 s each on 16 vCPUs (AMD EPYC, Intel Xeon).", "rev-vdW-DF2 single point on a slab, with a search for lower electronic states, 4 runs (115 to 126 atoms): 36 to 597 s each on 16 vCPUs (AMD EPYC, Intel Xeon).", "r²SCAN+rVV10 single point on a slab, with a search for lower electronic states, 2 runs (115 to 126 atoms): 228 to 239 s each on 16 vCPUs (AMD EPYC).", "optB88-vdW single point on a slab, with a search for lower electronic states, 2 runs (115 to 126 atoms): 93 to 135 s each on 16 vCPUs (AMD EPYC, Intel Xeon).", "RPBE single point on a slab, with a search for lower electronic states, 2 runs (115 to 126 atoms): 68 to 85 s each on 16 vCPUs (AMD EPYC).", "rev-vdW-DF2 force constants of an adsorbate by finite differences in the DFT code, 2 runs (126 atoms): 913 to 1,051 s each on 16 vCPUs (AMD EPYC, Intel Xeon)."]}